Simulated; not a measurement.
{"formula": "Rh5Zn", "space_group": "C2/m", "property": "electric field gradients and quadrupole couplings", "method": {"name": "r²SCAN", "program": "dft", "known_error": "In our tests on 74 crystals, 83 quadrupole couplings of various elements lay typically 10% from the measured ones, and within 25% four times in five, though small ones can be far off."}, "notes": ["The gradients are for atoms at rest. Vzz is the tensor's principal value of largest size. A coupling is the size of eQVzz/h, for the isotope's tabulated quadrupole moment Q (Stone, IAEA, INDC(NDS)-0833, 2021). A site's number counts its element's sites in the structure's order."], "caution": "Some of these results are doubtful; see the notes after them.", "values": {"sites": {"Rh1": {"Vzz_1e21_V_per_m2": 4.39, "asymmetry": 0.46}, "Rh2": {"Vzz_1e21_V_per_m2": -1.65, "asymmetry": 0.72}, "Rh3": {"Vzz_1e21_V_per_m2": 3.14, "asymmetry": 0.26}, "Zn": {"Vzz_1e21_V_per_m2": -0.42, "asymmetry": 0.12, "Vzz_axis": "at 90° to its shortest bond (to Rh)", "isotope": "67Zn", "quadrupole_coupling_size_MHz": 1.25, "highest_NQR_line_MHz": 0.374}}}, "structure": {"cell": {"a": 4.66, "b": 8.038, "c": 4.652, "beta": 109.76}, "sites": [["Rh", "2a", 0, 0, 0], ["Rh", "4g", 0, 0.3348, 0], ["Rh", "4h", 0, 0.1679, 0.5], ["Zn", "2d", 0, 0.5, 0.5]], "relaxed_in": "r²SCAN", "starting_structure": "a calculated one from the Alexandria database"}, "ground_state": {"method": "r²SCAN", "program": "dft", "energy_above_hull_meV_per_atom": 47, "magnetic_order": "none"}, "notes_on_the_results": {"notes": ["At Rh1, Rh2 and Rh3, a coarser mesh of k-points may change the gradient by up to a quarter, or by 0.04 × 10²¹ V/m² where it is small."]}, "run_times": {"this_property": ["r²SCAN single point with electric field gradients, 2 runs (6 atoms): 14 s (4,500 k-points) and 16 s (2,304 k-points) on 16 vCPUs (AMD EPYC)."]}}